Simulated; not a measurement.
{"material": "amorphous SiO₂/largely crystalline HfO₂ with an oxide layer of 75% Po and 25% La", "family": "dipole layers between amorphous silica and largely crystalline hafnia", "design": {"dopant": "La", "codopant": "Po", "share": 75}, "added_cations_1e14_per_cm2": {"La": 1.81, "Po": 5.44}, "method": "Learned potentials made this structure. NEP89 quenched the two films, and PET-MAD relaxed them, and then, with every mass set to 25 u, melted the middle of the stack at 5000 K, held it at 3200 K for 4.5 ps, cooled it to 1400 K in 9 ps and then to 100 K, and relaxed it. r²SCAN at 500 eV (PAW, Γ point, dipole correction) then relaxed it for up to 12 steps, towards 0.12 eV/Å. Atoms tagged 0 stayed where the potentials put them, and those tagged 2 moved as one body. The undoped stacks' and crystalline oxides' values were calculated beforehand in the DFT code, with the same PAW files. A threshold shift is the vacuum step of a blank, which is the same stack with a layer of HfO₂, less this stack's.", "check_against_measurements": "This method missed its check: for six elements, differences between mean shifts were 0.32 V off, where 0.25 was allowed and predicting no change gives 0.44. That supports a large change's direction, and not its size. The other quantities are unchecked. No measured shift was compared for Po.", "limits": "There is no silicon channel, gate metal or fixed charge, and the layer was put at the interface by hand. The potentials have no explicit long-range electrostatics. PET-MAD's energies favour large dipoles more than r²SCAN's do, so it probably exaggerates differences between layers. The slab's free faces can set its gap. The melt's height is fixed by an assumed volume for each oxide, which the added thickness mostly repeats.", "note": "This is one small glass. Its step scatters from glass to glass by 0.6 to 1.2 V, depending on the layer, so only the mean of many is a prediction. A state's shares are as the DFT code divides it among the atoms, and another division would give other shares.", "zero_of_the_shifts": "The blank only adds HfO₂ to HfO₂, which should shift nothing, yet its vacuum step lies 0.26 ± 0.05 V from that of the stack with no layer, for an unknown cause. So the zero of these shifts is unsure by about that much, and those from the blank were mostly more negative than the measured ones.", "threshold_shift_of_all_cells_V": {"mean": -0.697, "standard_error": 0.066, "cells": 127, "mean_from_the_stack_with_no_layer": -0.438}, "r2SCAN": {"vacuum_step_hafnia_less_silica_eV": -1.605, "slab_gap_eV": 3.199, "highest_filled_state_shares": {"Si": 0.01, "O": 0.87, "Hf": 0.01, "Po": 0.11, "La": 0.0}, "lowest_empty_state_shares": {"Si": 0.01, "O": 0.47, "Hf": 0.03, "Po": 0.48, "La": 0.02}, "threshold_shift_V": 0.077, "largest_force_left_eV_per_angstrom": 0.111, "dopants": {"La": {"effective_coordination_number": 5.8, "oxygen_bond_angstrom": 2.434, "share_of_its_oxygens_on_Si": 0.08, "share_of_its_oxygens_on_Hf": 0.83}, "Po": {"effective_coordination_number": 3.87, "oxygen_bond_angstrom": 2.112, "share_of_its_oxygens_on_Si": 0.26, "share_of_its_oxygens_on_Hf": 0.65}}, "Si_O_Si_bridges": 43, "oxygens_on_one_Si": 10, "O_O_bonds": 0}, "structure_from_the_learned_potentials": {"cell_angstrom": [10.5, 10.5, 30.0], "elements": "Si O O O O O O O O O Si O Si O O Si Si Si O O O O Si O O O O O Si O O Si O O O Si Si O O O O O O O O Si O Si O O Si Si Si O Si Si Si Si O O Si O O Si O O O Si O O Si O O O Hf Hf Hf O O Hf Hf O O O O Hf O O O Hf O O Hf O O O Hf O O Hf Hf Hf O Hf O O O O Hf O Hf O O O Hf Hf O O O O Hf O Hf O Hf O O O O Hf O O O O O O O Hf O O O O Hf Hf O Po Po O O O Po O O O O La O O Po La Po O O O Po O O", "tags": "10111111100010110000100100100100111111000100100010111111100011001100011121121111111122221112121212122121122122222111212221212212122211211121122211111111111111111111111", "positions_angstrom": [[6.786, 4.0, 11.75], [1.604, 3.578, 8.801], [9.194, 1.612, 9.643], [2.666, 3.433, 11.208], [0.044, 3.567, 10.873], [8.168, 9.754, 10.083], [8.321, 5.062, 15.58], [7.92, 3.533, 10.726], [6.581, 0.33, 11.888], [5.848, 6.997, 9.164], [1.526, 3.075, 7.268], [8.261, 9.441, 5.537], [9.257, 2.632, 10.867], [1.726, 1.472, 7.202], [5.998, 0.805, 14.424], [1.996, 9.629, 11.594], [8.939, 3.014, 6.183], [4.393, 4.19, 7.21], [9.164, 0.213, 7.66], [5.529, 4.785, 6.151], [4.471, 1.796, 12.351], [5.599, 0.946, 6.365], [9.341, 0.075, 6.042], [0.218, 0.483, 14.103], [7.541, 5.536, 7.721], [2.897, 3.779, 6.604], [5.278, 3.997, 11.152], [0.413, 10.182, 5.78], [8.28, 0.438, 8.98], [1.618, 8.081, 11.311], [4.138, 5.215, 8.443], [7.196, 8.347, 6.169], [1.434, 5.658, 10.305], [7.148, 8.127, 11.873], [2.676, 9.86, 13.03], [10.064, 0.445, 12.633], [3.019, 9.322, 8.853], [7.16, 5.512, 12.226], [1.435, 9.415, 8.02], [3.192, 10.084, 6.132], [8.231, 4.339, 5.479], [9.477, 6.843, 12.36], [5.116, 2.912, 7.906], [6.744, 0.899, 8.695], [8.272, 6.668, 10.009], [7.1, 5.345, 6.161], [7.702, 2.66, 7.206], [7.386, 6.855, 8.665], [2.904, 10.003, 10.305], [7.171, 6.848, 5.481], [1.458, 4.054, 10.308], [4.292, 6.569, 9.335], [4.048, 3.333, 12.017], [1.022, 8.163, 14.469], [5.946, 1.393, 12.946], [8.036, 6.778, 11.63], [7.653, 9.646, 11.629], [1.708, 10.411, 6.764], [7.702, 8.119, 7.698], [9.097, 1.572, 5.391], [7.896, 6.589, 16.084], [3.054, 0.927, 18.656], [4.488, 10.1, 8.361], [6.295, 1.896, 7.504], [3.356, 7.75, 8.71], [3.918, 4.093, 13.471], [5.653, 8.899, 6.187], [4.717, 10.113, 6.752], [10.487, 3.394, 6.694], [1.799, 6.009, 12.887], [2.176, 6.576, 11.42], [3.763, 6.474, 10.894], [4.709, 5.959, 24.609], [0.618, 5.897, 20.957], [1.803, 2.461, 19.225], [6.147, 9.462, 23.082], [7.176, 6.03, 19.376], [8.293, 4.283, 18.998], [5.779, 4.359, 19.073], [4.268, 0.637, 20.342], [4.267, 4.309, 20.415], [7.204, 9.694, 17.018], [5.831, 2.386, 20.87], [5.759, 6.076, 20.975], [2.267, 5.961, 24.558], [0.897, 2.461, 23.077], [9.959, 9.461, 24.609], [5.033, 0.712, 22.791], [3.355, 2.462, 20.669], [1.849, 9.93, 14.835], [8.027, 8.036, 19.805], [10.282, 7.711, 22.794], [4.386, 7.459, 16.786], [5.034, 7.71, 22.795], [8.869, 7.592, 15.26], [10.283, 4.212, 22.793], [9.803, 7.578, 20.621], [2.267, 2.462, 24.55], [1.274, 2.617, 17.16], [8.813, 4.21, 24.186], [6.15, 2.461, 23.087], [4.408, 7.742, 20.596], [9.959, 5.96, 24.608], [6.881, 9.438, 18.982], [2.954, 4.175, 18.845], [5.033, 4.21, 22.794], [2.308, 0.709, 22.595], [5.548, 0.551, 18.789], [0.898, 5.962, 23.083], [2.267, 9.465, 24.555], [3.561, 4.209, 24.183], [7.518, 2.464, 24.565], [7.561, 4.206, 22.602], [6.256, 6.806, 15.851], [9.705, 4.225, 20.647], [1.631, 5.834, 18.864], [7.56, 0.716, 22.602], [0.292, 3.541, 14.883], [7.56, 7.711, 22.601], [4.708, 9.46, 24.606], [3.561, 0.709, 24.18], [3.552, 9.185, 16.127], [6.147, 5.96, 23.084], [5.742, 9.445, 20.9], [3.562, 7.709, 24.184], [7.518, 9.464, 24.555], [3.237, 9.336, 20.28], [2.311, 4.212, 22.596], [0.128, 9.438, 20.982], [8.812, 7.71, 24.185], [9.961, 2.46, 24.606], [10.282, 0.71, 22.791], [0.359, 7.49, 18.967], [0.411, 0.901, 19.061], [4.708, 2.458, 24.609], [0.592, 2.485, 21.021], [8.014, 6.611, 17.682], [9.785, 0.786, 20.628], [7.518, 5.962, 24.557], [0.354, 9.936, 16.5], [8.592, 2.501, 20.714], [2.31, 7.71, 22.6], [0.898, 9.461, 23.081], [8.813, 0.71, 24.185], [0.66, 0.058, 11.514], [7.108, 2.525, 19.231], [9.865, 3.895, 16.745], [3.882, 5.832, 15.708], [3.248, 6.119, 20.363], [8.697, 1.684, 16.655], [0.049, 6.485, 14.108], [0.865, 5.38, 16.852], [4.902, 3.214, 16.108], [9.318, 1.831, 12.27], [2.831, 7.221, 17.946], [4.931, 0.846, 16.381], [8.6, 5.897, 20.823], [8.176, 0.307, 19.558], [2.277, 3.306, 15.527], [1.613, 9.458, 18.411], [8.909, 10.393, 15.82], [2.759, 1.298, 15.3], [5.442, 7.694, 18.714], [8.886, 9.83, 12.671], [5.405, 4.739, 14.887], [6.721, 2.9, 12.978], [0.38, 4.123, 19.066]]}, "structure_after_r2SCAN": {"cell_angstrom": [10.5, 10.5, 30.0], "elements": "Si O O O O O O O O O Si O Si O O Si Si Si O O O O Si O O O O O Si O O Si O O O Si Si O O O O O O O O Si O Si O O Si Si Si O Si Si Si Si O O Si O O Si O O O Si O O Si O O O Hf Hf Hf O O Hf Hf O O O O Hf O O O Hf O O Hf O O O Hf O O Hf Hf Hf O Hf O O O O Hf O Hf O O O Hf Hf O O O O Hf O Hf O Hf O O O O Hf O O O O O O O Hf O O O O Hf Hf O Po Po O O O Po O O O O La O O Po La Po O O O Po O O", "tags": "10111111100010110000100100100100111111000100100010111111100011001100011121121111111122221112121212122121122122222111212221212212122211211121122211111111111111111111111", "positions_angstrom": [[6.735, 4.009, 11.694], [1.604, 3.578, 8.801], [9.186, 1.622, 9.631], [2.597, 3.431, 11.217], [-0.017, 3.635, 10.832], [8.185, 9.746, 10.076], [8.235, 5.059, 15.513], [7.864, 3.543, 10.67], [6.556, 0.331, 11.831], [5.848, 6.997, 9.164], [1.526, 3.075, 7.268], [8.261, 9.441, 5.537], [9.218, 2.672, 10.824], [1.726, 1.472, 7.202], [5.984, 0.804, 14.356], [1.961, 9.648, 11.549], [8.939, 3.014, 6.183], [4.393, 4.19, 7.21], [9.164, 0.213, 7.66], [5.529, 4.785, 6.151], [4.438, 1.79, 12.285], [5.599, 0.946, 6.365], [9.341, 0.075, 6.042], [0.19, 0.555, 14.051], [7.541, 5.536, 7.721], [2.897, 3.779, 6.604], [5.226, 4.008, 11.1], [0.413, 10.182, 5.78], [8.28, 0.438, 8.98], [1.597, 8.094, 11.302], [4.138, 5.215, 8.443], [7.196, 8.347, 6.169], [1.428, 5.681, 10.294], [7.139, 8.134, 11.877], [2.641, 9.907, 12.983], [10.036, 0.49, 12.583], [3.017, 9.325, 8.834], [7.112, 5.514, 12.192], [1.435, 9.415, 8.02], [3.192, 10.084, 6.132], [8.231, 4.339, 5.479], [9.449, 6.813, 12.346], [5.116, 2.912, 7.906], [6.744, 0.899, 8.695], [8.27, 6.665, 10.006], [7.1, 5.345, 6.161], [7.702, 2.66, 7.206], [7.386, 6.855, 8.665], [2.884, 10.018, 10.279], [7.171, 6.848, 5.481], [1.42, 4.079, 10.291], [4.29, 6.574, 9.324], [4.008, 3.329, 11.967], [0.935, 8.246, 14.35], [5.913, 1.395, 12.881], [8.012, 6.776, 11.616], [7.638, 9.651, 11.605], [1.708, 10.411, 6.764], [7.702, 8.119, 7.698], [9.097, 1.572, 5.391], [7.831, 6.606, 15.983], [3.008, 0.933, 18.556], [4.488, 10.1, 8.361], [6.295, 1.896, 7.504], [3.354, 7.753, 8.703], [3.901, 4.081, 13.426], [5.653, 8.899, 6.187], [4.717, 10.113, 6.752], [10.487, 3.394, 6.694], [1.797, 6.035, 12.884], [2.173, 6.592, 11.411], [3.758, 6.489, 10.889], [4.673, 5.967, 24.481], [0.567, 5.896, 20.826], [1.762, 2.475, 19.105], [6.112, 9.47, 22.955], [7.128, 6.013, 19.261], [8.238, 4.276, 18.883], [5.727, 4.371, 18.958], [4.23, 0.658, 20.236], [4.223, 4.335, 20.292], [7.219, 9.735, 16.916], [5.797, 2.38, 20.751], [5.711, 6.091, 20.851], [2.232, 5.969, 24.43], [0.862, 2.469, 22.949], [9.924, 9.469, 24.481], [4.997, 0.72, 22.663], [3.314, 2.482, 20.548], [1.805, 9.977, 14.771], [7.983, 8.05, 19.696], [10.246, 7.719, 22.667], [4.32, 7.48, 16.685], [4.998, 7.718, 22.668], [8.823, 7.593, 15.173], [10.248, 4.22, 22.665], [9.743, 7.584, 20.517], [2.232, 2.469, 24.423], [1.252, 2.657, 17.053], [8.778, 4.218, 24.058], [6.115, 2.469, 22.96], [4.36, 7.754, 20.501], [9.924, 5.968, 24.481], [6.843, 9.442, 18.878], [2.898, 4.198, 18.734], [4.997, 4.218, 22.667], [2.273, 0.717, 22.468], [5.516, 0.575, 18.669], [0.863, 5.97, 22.955], [2.232, 9.473, 24.428], [3.525, 4.216, 24.055], [7.482, 2.472, 24.437], [7.525, 4.214, 22.474], [6.199, 6.836, 15.748], [9.647, 4.23, 20.525], [1.562, 5.853, 18.742], [7.525, 0.724, 22.474], [0.245, 3.581, 14.774], [7.524, 7.719, 22.473], [4.672, 9.468, 24.479], [3.526, 0.717, 24.053], [3.493, 9.227, 16.057], [6.112, 5.968, 22.957], [5.71, 9.463, 20.773], [3.526, 7.717, 24.056], [7.482, 9.472, 24.428], [3.203, 9.357, 20.191], [2.275, 4.22, 22.469], [0.084, 9.449, 20.838], [8.777, 7.718, 24.057], [9.926, 2.467, 24.478], [10.246, 0.718, 22.663], [0.292, 7.496, 18.86], [0.348, 0.933, 18.938], [4.673, 2.466, 24.482], [0.551, 2.504, 20.894], [7.96, 6.633, 17.581], [9.74, 0.803, 20.513], [7.482, 5.97, 24.43], [0.285, 9.96, 16.431], [8.54, 2.508, 20.609], [2.275, 7.718, 22.473], [0.862, 9.469, 22.953], [8.778, 0.718, 24.058], [0.618, 0.07, 11.466], [7.065, 2.497, 19.127], [9.802, 3.924, 16.645], [3.83, 5.812, 15.647], [3.202, 6.145, 20.239], [8.677, 1.734, 16.551], [0.03, 6.531, 14.069], [0.779, 5.436, 16.744], [4.906, 3.226, 16.027], [9.291, 1.879, 12.233], [2.77, 7.236, 17.832], [4.864, 0.86, 16.297], [8.547, 5.904, 20.71], [8.122, 0.336, 19.438], [2.194, 3.336, 15.421], [1.548, 9.46, 18.356], [8.874, 10.429, 15.737], [2.717, 1.354, 15.195], [5.377, 7.722, 18.584], [8.853, 9.876, 12.665], [5.345, 4.75, 14.819], [6.671, 2.908, 12.92], [0.308, 4.128, 18.925]]}, "run_times": ["melt and quench of 2 cells with the learned potential PET-MAD, 64 runs (167 atoms): 2,121 to 5,614 s each on 4 vCPUs (AMD EPYC, Intel Xeon).", "r²SCAN relaxation, 128 runs (167 atoms): 525 to 2,650 s each on 16 vCPUs (AMD EPYC, Intel Xeon).", "HSE06 single point, 4 runs (167 atoms): 605 to 1,013 s each on 16 vCPUs (AMD EPYC)."]}